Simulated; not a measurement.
{"formula": "Y6PSe2S3", "space_group": "C2/m", "property": "plasma frequency and Fermi velocity", "method": {"name": "r²SCAN", "program": "The DFT code and BoltzTraP2 26.3.1", "known_error": "In our tests on 28 metals, its plasma frequencies missed the measured ones by 13% in the median and were mostly too high, most of all in the magnets Fe and FeSn, at 1.7 and 2.6 times the measured."}, "notes": ["BoltzTraP2 interpolated the bands from 1810 irreducible k-points. The sums over the Fermi surface are at 300 K, without spin–orbit coupling. The plasma frequency is Drude's, unscreened. All electrons are taken to have one mean free path λ, which isn't calculated. Correlations that make electrons heavier are left out."], "structure": {"cell": {"a": 6.906, "b": 11.977, "c": 6.88, "beta": 109.51}, "sites": [["Y", "4i", 0.2291, 0, 0.7388], ["Y", "8j", 0.2444, 0.1583, 0.2598], ["P", "2a", 0, 0, 0], ["Se", "4g", 0, 0.3338, 0], ["S", "2d", 0, 0.5, 0.5], ["S", "4h", 0, 0.1721, 0.5]], "relaxed_in": "r²SCAN", "starting_structure": "a calculated one from the Alexandria database"}, "values": {"plasma_frequency_eV": 3.92, "rms_fermi_velocity_1e5_m_per_s": 5.9, "resistivity_times_mean_free_path_1e-16_ohm_m2": 20.2, "lowest_plasma_frequency_eV": 3.58, "highest_plasma_frequency_eV": 4.22, "resistivity_times_mean_free_path_along_best_axis_1e-16_ohm_m2": 17.9, "resistivity_times_mean_free_path_along_worst_axis_1e-16_ohm_m2": 23.1}, "ground_state": {"method": "r²SCAN", "program": "dft", "energy_above_hull_meV_per_atom": 11, "magnetic_order": "none"}, "notes_on_the_results": {"notes": ["The plasma frequency is 4.22 eV at 18° from the normal to the bc plane, 3.94 along b and 3.58 at 18° from c, with a root mean square of 3.92. On their own k-mesh, these sums have 0.38 states per eV and atom at the Fermi level.", "The resistivity times λ is 17.9 × 10⁻¹⁶ Ω m² at 12° from the normal to the bc plane, 20.2 along b and 23.1 at 12° from c, with a harmonic mean of 20.2."]}, "run_times": {"this_property": ["r²SCAN single point with band energies, 7 runs (12 atoms, 192 k-points): from 12 s (bands at 94 k-points) to 69 s (bands at 1,810 k-points) on 16 vCPUs (AMD EPYC), summing to 3.1 min.", "BoltzTraP2, band interpolation and Boltzmann transport, 4 runs (12 atoms, 6 bands): from 5 s (94 irreducible k-points) to 19 s (1,810 irreducible k-points) on 4 vCPUs (AMD EPYC), summing to 37 s.", "Together these used 52 vCPU-minutes."]}}